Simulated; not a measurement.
{"formula": "BiPt4Te8", "space_group": "R-3m", "property": "Bader charges", "method": {"name": "r²SCAN+rVV10, with Bader's analysis of the density", "program": "our DFT code", "known_error": "In our tests on over 100 crystals, our DFT code's and VASP's mean charges of an element differed by 0.01 e in the median, and by about 0.3 e at most, in perchlorates, where our DFT code's match a calculation with all the electrons."}, "notes": ["Sites are numbered by element in the order of the structure's list, and are given only where an element's atoms differ by 0.05 e or more.", "A Bader charge is not an oxidation state: in a salt it's usually smaller, and in an alloy it also counts how the atoms share the space.", "Our own script averages the atoms' charges, and gives any maximum of the density on a bond between two like atoms of a non-metal or metalloid to those atoms.", "Electrons between the atoms, as in an electride, count as an atom's unless the density has a maximum there.", "The values leave out spin–orbit coupling."], "structure": {"cell": {"a": 8.035, "c": 20.921}, "sites": [["Bi", "3a", 0, 0, 0], ["Pt", "3b", 0, 0, 0.5], ["Pt", "9d", 0.5, 0, 0.5], ["Te", "6c", 0, 0, 0.2334], ["Te", "18h", 0.1663, 0.8337, 0.0998]], "relaxed_in": "r²SCAN+rVV10", "starting_structure": "a calculated one from the Alexandria database"}, "values": {"mean_charges_e": {"Bi": 0.44, "Pt": -0.41, "Te": 0.15}, "charges_of_unlike_sites_e": {"Pt1": -0.46, "Pt2": -0.39}, "mean_basin_volumes_Å3": {"Bi": 30.1, "Pt": 21.0, "Te": 34.4}}, "ground_state": {"method": "r²SCAN+rVV10", "program": "our DFT code", "energy_above_hull_meV_per_atom": 128, "magnetic_order": "none"}, "run_times": {"this_property": ["Our DFT code, r²SCAN+rVV10 single point with Bader charges (13 atoms, 6×6×6 k-mesh): 22 s on 16 vCPUs (Intel Xeon)."]}}